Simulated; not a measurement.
{"formula": "Sr3CaSe4", "space_group": "P4/mmm", "property": "effective masses", "method": {"name": "r²SCAN+rVV10 without spin–orbit coupling or phonons, as the bare bands' conductivity masses, averaged over each edge's carriers at 300 K", "program": "The DFT code and BoltzTraP2 26.3.1", "known_error": "In our tests against HSE06 with spin–orbit coupling, r²SCAN's mean masses were 8% off for the electrons of 12 semiconductors and 13% off for the holes of nine, which were mostly too light."}, "notes": ["A carrier's mass is the harmonic mean over directions.", "The distance to the next band is the least at one k-point, among the states within 0.1 eV of the edge.", "Spin–orbit coupling splits a degenerate valence top, and can make the holes' density-of-states mass lighter.", "The remaining notes are on the crystal's structure and ground state.", "The gap in r²SCAN+rVV10 is typically 20 to 30% too narrow, by our tests."], "structure": {"cell": {"a": 4.364, "c": 12.317}, "sites": [["Sr", "1a", 0, 0, 0], ["Sr", "2h", 0.5, 0.5, 0.2532], ["Ca", "1b", 0, 0, 0.5], ["Se", "1c", 0.5, 0.5, 0], ["Se", "1d", 0.5, 0.5, 0.5], ["Se", "2g", 0, 0, 0.2561]], "relaxed_in": "r²SCAN+rVV10", "starting_structure": "a calculated one from the Open Quantum Materials Database"}, "values": {"electron_mass_mₑ": 0.4, "electron_masses_by_direction_mₑ": {"in the ab plane": 0.39, "along c": 0.42}, "electron_density_of_states_mass_mₑ": 0.92, "effective_density_of_conduction_states_at_300_K_per_cm3": 2.2e+19, "conduction_bottom_at": "Γ", "distance_to_the_next_conduction_band_eV": 0.0, "hole_mass_mₑ": 0.82, "hole_masses_by_direction_mₑ": {"in the ab plane": 0.79, "along c": 0.87}, "hole_density_of_states_mass_mₑ": 1.6, "effective_density_of_valence_states_at_300_K_per_cm3": 5.1e+19, "valence_top_at": "Γ", "distance_to_the_next_valence_band_eV": 0.0}, "ground_state": {"method": "r²SCAN+rVV10", "program": "dft", "energy_above_hull_meV_per_atom": 16, "magnetic_order": "none"}, "notes_on_the_results": {"notes": ["Two bands meet at the valence top, to within 5 meV."]}, "run_times": {"this_property": ["r²SCAN+rVV10 single point with band energies (8 atoms, 36 k-points, bands at 40 k-points): 10 s on 4 vCPUs (AMD EPYC).", "r²SCAN+rVV10 single point with band energies, 5 runs (8 atoms, 36 k-points): from 9 s (bands at 244 k-points) to 13 s (bands at 320 k-points) on 16 vCPUs (AMD EPYC), summing to 54 s.", "BoltzTraP2, band interpolation and Boltzmann transport (8 atoms, 7 bands, 638 irreducible k-points): 11 s on 4 vCPUs (AMD EPYC).", "Together these used 16 vCPU-minutes."]}}